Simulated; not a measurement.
{"fragment": "Pt(CH3)3Cp", "formula": "PtC8H14", "abbreviations": {"Cp": "cyclopentadienyl, C5H5"}, "face": "Pt(111)", "about": "Part of a network of reactions for the thermal atomic layer deposition of Pt on itself. The slab was cut from the crystal at rev-vdW-DF2's lattice (a = 3.954 Å), and is 6.8 Å thick, with its lowest 50% of atoms held. In rev-vdW-DF2's tests of this slab with Cl, CO and an adatom, a finer k-mesh than the energies' moved an energy of adsorption by up to 0.02 eV (1.5%), a wider cell (where the site was the same) by 0.03 eV (1.7%), and more held layers by 0.04 eV (2.7%), where the percentages are of those energies' mean size.", "method": "Plane-wave PAW DFT. rev-vdW-DF2 made the structures and vibrations, from starts that learned potentials proposed, and r²SCAN+rVV10, optB88-vdW and RPBE are single points on those structures. optB88-vdW is close kin to rev-vdW-DF2, so their agreement shows little, and RPBE has no dispersion, so it binds large fragments too weakly. A star marks what is adsorbed. Each fragment is alone in its cell on a clean face, where a film that grows is crowded and rough. Energies are electronic, with no zero-point energy unless they say so. The slab is Pt76, with its lowest 38 atoms held, in a cell of 1.29 nm² by 27.5 Å, with a dipole correction. Its k-mesh is 2×2 shifted for structures and 3×3 shifted for energies, which are extrapolated from a Gaussian smearing of 0.2 eV. Each energy had a search for lower electronic states. rev-vdW-DF2's also tested for a magnet, and the other methods have spin only where it found one. Free molecules and solids were relaxed in rev-vdW-DF2 too, in cells and meshes of their own, and each method has one cutoff for them and the slab. Atoms count as bonded within 1.22 times the sum of their covalent radii plus 0.1 Å, and hollows of different stacking aren't told apart. Wavenumbers are with the slab held still, so by the reduced mass the stretch of a bond to one of its atoms is too low, by up to about half where that atom is much the lighter.", "search": "The learned potential PET-MAD relaxed 112 starts, which were made by bringing the free molecule down onto the face, so a form that lies behind a barrier isn't among them. It then tried 96 changes to the lowest. Another learned potential relaxed 144 more starts. DFT relaxed 5 of the proposed structures. Its metal stayed off the slab. ", "known_errors": ["Against 9 binding energies of H, O and small molecules on Ru, Rh and Ir, derived from measurements, the mean absolute error was 0.33 eV (29% of the mean size) in rev-vdW-DF2, 0.49 (43%) in r²SCAN+rVV10, 0.33 (29%) in optB88-vdW and 0.29 (25%) in RPBE. In rev-vdW-DF2, all of them were too strong. RPBE's error is mostly that of NH₃ and two alkanes, which it binds too weakly or not at all. In rev-vdW-DF2, 7 differences between them of over 0.2 eV (0.61 on average) were 25% off, and 100% had the right sign. So rev-vdW-DF2 missed our pass mark (0.2 eV and 25%, with differences under 50% off and 85% right in sign). Trends between faces are barely tested. No measured case had a halogen, a precursor or a large ligand, or was on Mo or a compound.", "In all 26 whole reactions that were checked against tabulated enthalpies (of metal halides, carbonyls and RuO₄), all four methods put the way from the gaseous precursor to the film too far uphill, by a mean 1.6 to 1.9 eV a molecule (47% to 57% of the mean size). Their spread doesn't show this error, and how it's shared among the steps is unknown.", "A random 75 early fragments were searched again, about three times as hard and from another seed. In rev-vdW-DF2 that found a state over 0.1 eV lower (3% of a mean formation energy) in 6 of them, by at most 0.8 eV. The larger ones among them had had about 50 to 65 starts on PET-MAD, where later ones have 112."], "adsorption_energy_eV": {"reaction": "Pt(CH3)3Cp(g) → Pt(CH3)3(Cp)*", "rev-vdW-DF2": -1.28, "r²SCAN+rVV10": -1.66, "optB88-vdW": -1.28, "RPBE": 0.25, "range": "1.91 eV, 171% of their mean size (0.38 eV without RPBE)", "signs": "differ, but only by RPBE's"}, "formation_energy_eV": {"reaction": "Pt(solid) + 8 CH4(g) → Pt(CH3)3(Cp)* + 9 H2(g)", "rev-vdW-DF2": 8.06, "r²SCAN+rVV10": 8.6, "optB88-vdW": 8.02, "RPBE": 10.33, "range": "2.31 eV, 26% of their mean size (0.58 eV without RPBE)", "signs": "agree"}, "desorption": {"about": "Whole, by detailed balance with an ideal gas, assuming that every collision sticks with no barrier, on 15 sites a nm². It may react sooner. The adsorbate's atoms vibrate harmonically on a rigid slab, with imaginary modes and those under 50 cm⁻¹ raised to that, which understates the entropy of what is loosely bound.", "°C": [200, 300, 400], "rev-vdW-DF2_zero_point_change_on_adsorbing_eV": -0.04, "free_energy_of_adsorption_at_10_Pa_eV": {"rev-vdW-DF2": [0.11, 0.4, 0.68], "r²SCAN+rVV10": [-0.27, 0.02, 0.3], "optB88-vdW": [0.11, 0.4, 0.68]}, "log10_rate_constant_per_s": {"rev-vdW-DF2": [4.8, 7.1, 8.7], "r²SCAN+rVV10": [0.8, 3.8, 5.8], "optB88-vdW": [4.8, 7.1, 8.7], "range": [4.0, 3.3, 2.9]}, "unbound_at_this_structure_or_too_weakly_bound_for_a_rate_in": ["RPBE"]}, "in_rev-vdW-DF2": {"bonded": "C to 1 Pt (×3)", "bonds_to_the_slab_Å": {"C18–Pt(s)": [2.18], "C20–Pt(s)": [2.14], "C22–Pt(s)": [2.18]}, "own_bonds_Å": {"Pt1–C2": 2.05, "Pt1–C6": 2.05, "Pt1–C10": 2.07, "Pt1–C14": 2.29, "Pt1–C16": 2.28, "C14–C16": 1.41, "C16–C18": 1.48, "C18–C20": 1.51, "C14–C22": 1.47, "C20–C22": 1.51}, "bader_charge_e": 0.32, "bader_charges_e": {"Pt1": 0.47, "C2": -0.05, "C6": -0.05, "C10": -0.12, "C14": -0.09, "C16": -0.09, "C18": -0.09, "C20": -0.09, "C22": -0.09}, "work_function_eV": {"clean": 5.95, "with_it": 4.18}, "d_band_centre_of_the_bonded_atoms_when_clean_eV": -2.18, "largest_move_of_a_slab_atom_Å": 0.14, "wavenumbers_cm-1": "30 33 43 61 79 90 102 107 121 131 137 167 186 216 237 315 349 367 477 527 538 545 583 728 762 772 802 805 812 821 833 846 855 860 886 891 918 930 1001 1005 1056 1188 1196 1206 1218 1241 1265 1308 1384 1393 1395 1405 1406 1420 1423 2923 2931 2942 2944 3005 3024 3028 3029 3038 3041 3060 3062 3110 3122", "poses_and_their_eV_above_it_on_the_structures_mesh": [["C to 1 Pt (×3)", 0.0], ["C to 1 Pt (×2)", 0.11], ["C to 1 Pt (×5)", 0.17]], "structure_Å": "Pt1 0.00 0.00 4.58; C2 1.67 -0.05 5.77; H3 1.41 -0.25 6.82; H4 2.31 -0.86 5.37; H5 2.17 0.92 5.67; C6 -0.91 1.40 5.77; H7 -0.36 2.34 5.65; H8 -0.91 1.08 6.82; H9 -1.94 1.50 5.40; C10 -0.77 -1.43 5.85; H11 -0.68 -1.19 6.92; H12 -1.84 -1.55 5.60; H13 -0.25 -2.38 5.65; C14 1.13 0.74 2.73; H15 2.06 1.28 2.89; C16 -0.16 1.30 2.72; H17 -0.39 2.35 2.88; C18 -1.12 0.32 2.19; H19 -2.18 0.33 2.50; C20 -0.40 -1.00 2.06; H21 -0.78 -1.87 2.61; C22 1.06 -0.63 2.18; H23 1.78 -1.39 2.50; Pt(s) -1.20 0.92 0.09; Pt(s) -0.77 -1.84 0.13; Pt(s) 1.54 -0.27 0.09"}, "run_times": ["a search for a fragment's poses with the learned potential PET-MAD (99 atoms): 1,428 s on 16 vCPUs (Intel Xeon).", "relaxations with a learned potential, and not DFT (99 atoms): 29 s on one shared H100.", "rev-vdW-DF2 relaxation of a slab, 6 runs (76 to 99 atoms): 85 to 1,215 s each on 16 vCPUs (AMD EPYC, Intel Xeon).", "rev-vdW-DF2 single point on a slab, with a search for lower electronic states, 3 runs (76 to 99 atoms): 122 to 1,345 s each on 16 vCPUs (AMD EPYC, Intel Xeon).", "r²SCAN+rVV10 single point on a slab, with a search for lower electronic states, 2 runs (76 to 99 atoms): 477 to 574 s each on 16 vCPUs (AMD EPYC, Intel Xeon).", "optB88-vdW single point on a slab, with a search for lower electronic states, 2 runs (76 to 99 atoms): 104 to 224 s each on 16 vCPUs (AMD EPYC, Intel Xeon).", "RPBE single point on a slab, with a search for lower electronic states, 2 runs (76 to 99 atoms): 104 to 178 s each on 16 vCPUs (AMD EPYC, Intel Xeon).", "rev-vdW-DF2 force constants of an adsorbate by finite differences in the DFT code, 4 runs (99 atoms): 1,315 to 3,201 s each on 16 vCPUs (AMD EPYC, Intel Xeon)."]}